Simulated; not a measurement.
{"formula": "Cu6Hg3As4S12", "space_group": "R3", "property": "elastic stiffness", "method": {"name": "r²SCAN, from the stresses under strains of about 1% with the atoms relaxed, at 0 K", "program": "dft", "known_error": "In our tests of r²SCAN on semiconductors and insulators without moments, the bulk modulus was typically 6% from the measured one (167 crystals), and the shear modulus 4%, mostly too high (57)."}, "notes": ["The constants are the independent ones, in Voigt's notation, with x along a and y in the plane of a and b.", "The first three moduli are a polycrystal's, as Hill's means of Reuss's and Voigt's bounds, and they give the sound speeds and the Debye temperature. The hydrostatic bulk modulus is a single crystal's, in the limit of zero pressure. The minimum conductivity is Cahill's estimate of what vibrations alone would carry in the same solid fully disordered, at high temperature, and isn't the crystal's.", "An elastically stable crystal can still have unstable vibrations.", "The values leave out spin–orbit coupling.", "The remaining notes are on the crystal's structure and ground state.", "r²SCAN puts Cu's and Ag's filled d levels too high, so such a compound's gap is typically 0.6 to 1.1 eV too narrow, and can close."], "values": {"bulk_modulus_GPa": 61.2, "shear_modulus_GPa": 24.0, "young_modulus_GPa": 63.7, "poisson_ratio": 0.33, "elastically_stable": true, "elastic_constants_GPa": {"C11": 99.7, "C12": 46.4, "C13": 38.3, "C33": 105, "C44": 21.1, "C14": -6.4, "C15": 5.8}, "density_g_per_cm3": 5.41, "hydrostatic_bulk_modulus_GPa": 61.2, "bulk_modulus_bounds_GPa": [61.2, 61.2], "shear_modulus_bounds_GPa": [22.2, 25.9], "universal_anisotropy_index": 0.83, "bulk_over_shear_modulus": 2.54, "young_moduli_along_x_y_z_GPa": [66.5, 66.5, 84.8], "linear_compressibilities_along_x_y_z_per_TPa": [5.37, 5.37, 5.61], "longitudinal_sound_speed_km_per_s": 4.15, "transverse_sound_speed_km_per_s": 2.11, "mean_sound_speed_km_per_s": 2.36, "debye_temperature_K": 257, "minimum_lattice_thermal_conductivity_W_per_m_K": 0.62}, "measured": ["Measured: density 5.5 g/cm³ (aktashite).", "Measured: density 5.5 g/cm³ (aktashite, experimental density)."], "structure": {"cell": {"a": 13.78, "c": 9.332}, "sites": [["Cu", "9b", 0.0347, 0.5964, 0], ["Cu", "9b", 0.0515, 0.1551, 0.6728], ["Hg", "9b", 0.109, 0.3638, 0.9971], ["As", "3a", 0, 0, 0.3093], ["As", "9b", 0.1698, 0.1164, 0.9906], ["S", "9b", 0.0386, 0.6099, 0.754], ["S", "9b", 0.0588, 0.1665, 0.4266], ["S", "9b", 0.11, 0.3448, 0.7197], ["S", "9b", 0.1933, 0.1295, 0.7486]], "relaxed_in": "r²SCAN", "starting_structure": "a measured one from the Crystallography Open Database"}, "ground_state": {"method": "r²SCAN", "program": "dft", "energy_above_hull_meV_per_atom": 29, "magnetic_order": "none"}, "run_times": {"this_property": ["r²SCAN relaxation in a fixed cell for the elastic constants, 5 runs (25 atoms, 5×5×5 k-mesh): from 56 s (3 steps) to 4.5 min (6 steps) on 16 vCPUs (AMD EPYC), summing to 16 min.", "r²SCAN single point for the elastic constants (25 atoms, 5×5×5 k-mesh): 23 s on 16 vCPUs (AMD EPYC).", "Together these used 4.5 vCPU-hours."]}}